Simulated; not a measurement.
{"formula": "SrScPO", "space_group": "Pmc2_1", "property": "piezoelectric response", "method": {"name": "r²SCAN, from the Berry phases and stresses of strained cells, the Born charges and the vibrations at Γ, at 0 K", "program": "dft", "known_error": "In our tests of r²SCAN on three crystals like wurtzite, d₃₃ was 2 to 20% from the measured one, and a soft crystal's coefficients, or those whose electrons' and atoms' parts largely cancel, can be much further off."}, "notes": ["The coefficients are the independent ones of one domain, in Voigt's notation, with x along a and y in the plane of a and b. e is for a held strain, and d for a free crystal. Both change sign in the inverted crystal.", "The remaining notes are on the crystal's structure and ground state.", "The gap in r²SCAN is typically 20 to 30% too narrow, by our tests."], "values": {"largest_longitudinal_e_C_per_m2": null, "largest_longitudinal_d_pC_per_N": null, "largest_shear_d_pC_per_N": null, "size_of_hydrostatic_d_pC_per_N": null, "largest_longitudinal_g_mV_m_per_N": null, "largest_thickness_coupling_k2_percent": null, "largest_shear_thickness_coupling_k2_percent": null, "largest_clamped_film_e31f_C_per_m2": null, "largest_harvesting_figure_GPa": null, "e_C_per_m2": null, "d_pC_per_N": null}, "structure": {"cell": {"a": 4.506, "b": 6.892, "c": 6.12}, "sites": [["Sr", "2a", 0, 0.2145, 0], ["Sc", "2b", 0.5, 0.3797, 0.4102], ["P", "2a", 0, 0.231, 0.5066], ["O", "2b", 0.5, 0.3726, 0.0792]], "relaxed_in": "r²SCAN", "starting_structure": "a calculated one from the Open Quantum Materials Database"}, "ground_state": {"method": "r²SCAN", "program": "dft", "energy_above_hull_meV_per_atom": 105, "magnetic_order": "none"}, "notes_on_the_results": {"notes": ["No reliable coefficients were found. With the atoms free, the lowest eigenvalue of the elastic constants, which counts a shear's constant twice, is −4.6 GPa. That rests on the vibration at 101 cm⁻¹, a small error in which would change it greatly, so the calculation can't tell whether the crystal is mechanically stable. The lowest eigenvalue belongs to the strain ε₆, with x along a and y in the plane of a and b. What the strained cells gave in r²SCAN follows. Those numbers are for a cell that is held in this shape, and don't count as results. Elastic constants, with the atoms free and no field: C₁₁ = 84.9, C₁₂ = 61.0, C₁₃ = 36.4, C₂₂ = 61.0, C₂₃ = 30.3, C₃₃ = 133, C₄₄ = 25.1, C₅₅ = 25.1 and C₆₆ = −2.3 GPa. Piezoelectric stress coefficients, with x along a and y in the plane of a and b: e₁₅ = 0.38, e₂₄ = 0.25, e₃₁ = 0.35, e₃₂ = 0.15 and e₃₃ = −0.11 C/m²."]}, "run_times": {"this_property": ["r²SCAN DFPT Γ-point phonons, permittivity and Born charges with their ground state (8 atoms, 72 k-points, further k-points of its own for the field's response): 22 s on 16 vCPUs (AMD EPYC).", "r²SCAN single point with Berry-phase polarisation, 7 runs (8 atoms, 240 k-points): 30 to 44 s each on 4 vCPUs (Intel Xeon), summing to 4.5 min.", "Together these used 24 vCPU-minutes."]}}